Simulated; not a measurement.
{"step": "SiH2Cl2* → SiH2Cl* + Cl*", "covered_by": "C6H6*, 3 in the cell, or 1.7 a nm²", "abbreviations": {"C6H6": "benzene, C6H6"}, "face": "C54-TiSi₂(111)", "about": "Part of a network of reactions for the thermal atomic layer deposition of TiSi2 on itself. The slab was cut from the crystal at rev-vdW-DF2's lattice (a = 4.805, b = 8.267, c = 8.541 Å), and is 6.9 Å thick, with its lowest 42% of atoms held and Si outermost. In rev-vdW-DF2 it had the lowest surface energy of 26 endings of 9 low-index faces that aren't polar, each in its smallest cell, at chemical potentials midway between those of the film's equilibria with its two neighbouring solids. In rev-vdW-DF2's tests of this slab with Cl, CO and an adatom, a finer k-mesh than the energies' moved an energy of adsorption by up to 0.01 eV (1.1%), a wider cell (where the site was the same) by 0.006 eV (0.5%), and more held layers by 0.04 eV (3.5%), where the percentages are of those energies' mean size. The film is taken to be this form of the crystal, though it may grow in another, or be amorphous.", "method": "Plane-wave PAW DFT in our DFT code. rev-vdW-DF2 made the structures and vibrations, from starts that learned potentials proposed, and r²SCAN+rVV10, optB88-vdW and RPBE are single points on those structures. optB88-vdW is close kin to rev-vdW-DF2, so their agreement shows little. RPBE has no dispersion, so it binds large fragments too weakly, to the slab and to each other. A star marks what is adsorbed. Energies are electronic, with no zero-point energy unless they say so. PET-MAD ran with D3 dispersion. The slab is Ti32Si64, with its lowest 40 atoms held, in a cell of 1.82 nm² by 25 Å, with a dipole correction. Its k-mesh is 2×2 shifted for structures and 2×2 shifted for energies, which are extrapolated from a Gaussian smearing of 0.2 eV. Each energy had a search for lower electronic states. rev-vdW-DF2's also tested for a magnet, and the other methods have spin only where it found one. In a bond or a structure the slab's atoms are marked (s) and the layer's (l), and z is from the slab's highest atom under the layer alone. Atoms count as bonded within 1.22 times the sum of their covalent radii plus 0.1 Å, and hollows of different stacking aren't told apart. Wavenumbers are with the slab held still, so by the reduced mass the stretch of a bond to one of its atoms is too low, by up to about half where that atom is much the lighter. The layer is held still too, so the stretch of a heavy atom's bond to one of its light atoms can be several times too low. The layer's copies are spectators, and whatever the equation names is added to them. Every structure has that same count, which stay whole on the slab but are arranged anew, and its energy is taken against the layer alone, as its own search arranged it, which needn't be the lowest way. What is added can squeeze the spectators into the rest of a small cell, which can cost more than on a wide face at this coverage. Only a metal atom that is added, bare or in a complex, may bond to spectators, and not if one of its ligands is their like. Any other bond to one counts as another species, and so as another step. Whether such a layer would form, or last at a process's temperature, isn't tested here. Each reactant and product is at its lowest found, in a cell of its own with the whole layer. But SiH2Cl2* was sought by landing the free molecule, so a lower form may lie behind a barrier. A path may pass through such a form, and the values still count from the given one.", "the_layer_alone_in_rev-vdW-DF2": {"copies_by_their_bonds": {"no bond to the slab": 3}}, "search": "The learned potential PET-MAD began 18 scans and 40 guesses with the bonds half made, tried tops in 96 further arrangements of the spectators, and refined the lowest. DFT tried 3 of its lowest paths, and a lower one may exist. Moves between sites, of the spectators too, are taken to be faster than the step.", "known_errors": ["Against 15 barriers of small molecules on Ru, Rh, Ir and NiAl, derived from measurements (three are those of functionals that match molecular beams, one of them RPBE), the mean absolute error was 0.41 eV (46% of the mean size) in rev-vdW-DF2, 0.50 (55%) in r²SCAN+rVV10, 0.35 (39%) in optB88-vdW and 0.16 (18%) in RPBE. On average rev-vdW-DF2 put the 7 from the gas 0.56 eV (77%) too low, the 5 splittings on the surface 0.29 eV (31%) too low and the 3 recombinations 0.28 eV (22%) too high. In rev-vdW-DF2, 29 differences between them of over 0.2 eV (0.87 on average) were 58% off, and 86% had the right sign. So rev-vdW-DF2 missed our pass mark (0.2 eV and 25%, with differences under 50% off and 85% right in sign). RPBE met it. Trends between faces are barely tested. No measured case had a halogen, a precursor or a large ligand, or was on Mo or a silicide.", "That check is of clean faces. Among spectators only two values were checked, water's binding among O on Ru and CO's barrier to burning among O on Rh (with 0.44 of a layer, against the measured 0.5), and the mean absolute error was 0.18 eV (20% of the mean size) in rev-vdW-DF2, 0.33 (37%) in r²SCAN+rVV10, 0.18 (21%) in optB88-vdW and 0.27 (30%) in RPBE. These are too few for a pass.", "A lower arrangement may exist. A fragment that is no step's reactant has seldom had such a start.", "Of 161 random states and tops on covered faces, a search twice as long from another seed found one lower by over 0.1 eV for 29 (18%), by 1.12 eV at most, and only a higher one for 25. It found one for 1 of the 2 that had none.", "In 14 random cases with no spin in the narrower cells, VASP's r²SCAN+rVV10 gave the saddles' heights over their two ends within 0.008 eV of this program's on average (1.0% of their mean size), and 0.04 eV at worst."], "outcome": "The top is a saddle that was converged on DFT's forces, with a negative curvature along its mode. DFT relaxations from its two sides gave the structures before and after it. Those could stop at 0.05 eV/Å, so either may be a shelf and no true minimum.", "top_above_the_reactants_eV": {"covered": {"rev-vdW-DF2": 0.21, "r²SCAN+rVV10": 0.31, "optB88-vdW": 0.11, "RPBE": 0.22, "range": "0.20 eV, 94% of their mean size (0.20 eV without RPBE)"}}, "top_above_the_free_molecule_eV": {"covered": {"rev-vdW-DF2": -0.49, "r²SCAN+rVV10": -0.36, "optB88-vdW": -0.59, "RPBE": 0.49, "range": "1.08 eV, 224% of their mean size (0.23 eV without RPBE)", "signs": "differ, but only by RPBE's"}}, "top_above_the_products_eV": {"covered": {"rev-vdW-DF2": 0.57, "r²SCAN+rVV10": 0.62, "optB88-vdW": 0.5, "RPBE": 0.55, "range": "0.12 eV, 21% of their mean size (0.12 eV without RPBE)"}}, "reaction_energy_eV": {"covered": {"rev-vdW-DF2": -0.35, "r²SCAN+rVV10": -0.31, "optB88-vdW": -0.39, "RPBE": -0.33, "range": "0.08 eV, 23% of their mean size (0.08 eV without RPBE)", "signs": "agree"}}, "entrance": "PET-MAD pressed the molecule through the layer onto the slab and lifted it off in several ways, and DFT relaxed only the highest point of the lowest one or two, with the height of its centre held and springs that keep its bonds from stretching far, which can raise it. A point whose layer then moved by over 0.8 Å is passed over, so the easiest way in may be lower. It lay 4.9 Å from the slab, and at -0.20 eV against the free molecule in rev-vdW-DF2. So no clear barrier over the gas was seen, but the potential may hide one further in. The layer moved by up to 0.6 Å in that relaxation, so a point further in may lie higher.", "rates": {"about": "By transition-state theory, at kT/h over the highest in free energy of the top and the two sides, with no tunnelling, diffusion or count of equivalent paths. Where two fragments meet, a constant is per site, and is to be multiplied by both coverages. The adsorbate's atoms vibrate harmonically on a rigid slab, with imaginary modes and those under 50 cm⁻¹ raised to that, which understates the entropy of what is loosely bound. They leave out the layer's own vibrations and the entropy of its arrangements.", "°C": [200, 300, 400], "forward": {"rev-vdW-DF2_zero_point_change_to_the_top_eV": 0.03, "rev-vdW-DF2_prefactor_over_the_top_at_300_°C_per_s": "6.2e+12", "log10_rate_constant_per_s": {"rev-vdW-DF2": [10.2, 10.7, 11.0], "r²SCAN+rVV10": [9.1, 9.8, 10.3], "optB88-vdW": [11.3, 11.6, 11.8], "RPBE": [10.2, 10.6, 11.0], "range": [2.2, 1.8, 1.5], "range_without_RPBE": [2.2, 1.8, 1.5]}}, "backward": {"rev-vdW-DF2_zero_point_change_to_the_top_eV": 0.0, "rev-vdW-DF2_prefactor_over_the_top_at_300_°C_per_s": "2.1e+12", "log10_rate_constant_per_s": {"rev-vdW-DF2": [6.3, 7.3, 8.1], "r²SCAN+rVV10": [5.7, 6.9, 7.7], "optB88-vdW": [7.0, 7.9, 8.6], "RPBE": [6.5, 7.5, 8.3], "range": [1.3, 1.0, 0.9], "range_without_RPBE": [1.3, 1.0, 0.9]}}, "from_the_gas": {"about": "Of an ideal gas that is trapped at every collision, and then either leaves or takes this step, on 15 sites a nm². It assumes a free way to where the path begins, which may be a ready hole in the layer, so the real chance may be orders of magnitude lower.", "collisions_per_site_and_s_at_10_Pa": [8000.0, 7300.0, 6700.0], "log10_chance_per_collision_if_the_way_in_is_free": {"rev-vdW-DF2": [0.0, -0.2, -0.4], "r²SCAN+rVV10": [-0.5, -0.9, -1.2], "optB88-vdW": [0.0, 0.0, -0.1], "RPBE": [-9.3, -8.2, -7.5], "range": [9.3, 8.2, 7.4], "range_without_RPBE": [0.5, 0.9, 1.1]}}}, "in_rev-vdW-DF2": {"apart": {"SiH2Cl2*": "Si to 2 Si and 1 Ti; H to 1 Si and 1 Ti", "Cl*": "Cl to 1 Si and 1 Ti", "SiH2Cl*": "Si to 2 Si and 1 Ti"}, "along_the_path": {"before": {"eV_against_the_top_on_the_structures_mesh": -0.01, "parting_Cl1–Si2_Å": 2.39, "bonded": "Cl to 1 Ti (×2); Si to 1 Si"}, "top": {"eV_against_the_top_on_the_structures_mesh": 0.0, "parting_Cl1–Si2_Å": 2.77, "bonded": "Cl to 1 Ti; Si to 1 Si"}, "after": {"eV_against_the_top_on_the_structures_mesh": -0.15, "parting_Cl1–Si2_Å": 3.35, "bonded": "Cl to 1 Si and 1 Ti; Si to 1 Si"}}, "at_the_top": {"bonds_to_the_slab_Å": {"Cl1–Ti(s)": [2.56], "Si2–Si(s)": [2.33]}, "own_bonds_Å": {"Si2–H3": 1.49, "Si2–H4": 1.49, "Si2–Cl5": 2.21}, "bader_charge_e": -0.82, "bader_charges_e": {"Cl1": -0.65, "Si2": 1.84, "H3": -0.63, "H4": -0.63, "Cl5": -0.75}, "work_function_eV": {"the_layer_alone": 4.35, "with_it": 4.58}, "wavenumbers_cm-1": "27 54 58 83 113 127 180 302 345 387 683 743 858 2132 2162", "to_the_nearest_spectators_Å": ["H4–H(l) 2.66", "Cl1–H(l) 2.86", "Cl1–H(l) 3.75"], "structure_Å": "Cl1 0.00 0.00 1.70; Si2 2.52 1.00 2.28; H3 2.85 -0.39 2.68; H4 1.91 1.78 3.39; Cl5 4.53 1.90 2.13; Ti(s) -0.16 0.36 -0.83; Si(s) 2.07 1.44 0.03; H(l) 0.96 4.27 3.25; H(l) -2.19 -0.59 3.46; H(l) -1.45 -3.06 3.31"}}, "notes": ["Some of the clean face's values are from a cell of another width.", "The clean face's top is no saddle.", "In RPBE the reactant lies above the free molecule at this structure, so barriers and rates from that state mean little there."], "doubts": ["Some of these results are doubtful; see the notes after them."], "notes_on_the_results": {"doubts": ["On PET-MAD 7 of 56 starts of SiH2Cl2* broke up, so it may split where it reaches the slab, as most of those starts put it in a ready hole in the layer. Its state is only the lowest that stayed whole.", "On a rigid slab the saddle has no imaginary mode, so its lowest one is left out of the rates."]}, "run_times": ["a search for a fragment's layers with the learned potential PET-MAD (192 atoms): 5,663 s on 16 vCPUs (AMD EPYC).", "anneals by molecular dynamics, and relaxations with a learned potential, and not DFT (132 atoms): 143 s on one shared H100.", "relaxations with a learned potential, and not DFT (132 atoms): 3 s on one shared H100.", "rev-vdW-DF2 relaxation of a slab in our DFT code, 4 runs (132 atoms): 192 to 464 s each on 16 vCPUs (AMD EPYC).", "rev-vdW-DF2 single point on a slab in our DFT code, with a search for lower electronic states, 3 runs (132 to 137 atoms): 32 to 497 s each on 16 vCPUs (AMD EPYC, Intel Xeon).", "a search for a fragment's poses with the learned potential PET-MAD (101 atoms): 494 s on 16 vCPUs (Intel Xeon).", "a search for a step's saddles with the learned potential PET-MAD, 2 runs (101 to 137 atoms): 1,120 to 3,251 s each on 16 vCPUs (AMD EPYC, Intel Xeon).", "a search for a fragment's poses among spectators with the learned potential PET-MAD (137 atoms): 1,026 s on 16 vCPUs (AMD EPYC).", "rev-vdW-DF2 search for a saddle and its ends in our DFT code, with the learned potential PET-MAD choosing the steps (137 atoms): 1,781 s on 16 vCPUs (Intel Xeon).", "r²SCAN+rVV10 single point on a slab in our DFT code, with a search for lower electronic states, 2 runs (132 to 137 atoms): 124 to 161 s each on 16 vCPUs (AMD EPYC).", "optB88-vdW single point on a slab in our DFT code, with a search for lower electronic states, 2 runs (132 to 137 atoms): 52 to 57 s each on 16 vCPUs (AMD EPYC).", "RPBE single point on a slab in our DFT code, with a search for lower electronic states, 2 runs (132 to 137 atoms): 39 to 50 s each on 16 vCPUs (AMD EPYC, Intel Xeon).", "rev-vdW-DF2 force constants of an adsorbate by finite differences in our DFT code (137 atoms): 893 s on 16 vCPUs (Intel Xeon)."]}